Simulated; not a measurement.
{"formula": "EuMoO4Cl", "space_group": "P-1", "property": "Mössbauer parameters", "of": {"nucleus": "151Eu"}, "method": {"name": "r²SCAN", "program": "dft", "known_error": "In our tests its isomer shifts missed 26 measured ones by 1.3 mm/s on average, of a range of 14."}, "notes": ["The parameters are for atoms at rest. Velocities are for the γ ray of 21.54 keV. The coupling is eQVzz, for the ground level's tabulated quadrupole moment Q of +903 mb (Stone, IAEA, INDC(NDS)-0833, 2021).", "The isomer shift is against EuF₃, from the density at the nucleus by a straight line that is fitted to the measured shifts of 26 sites. It spreads the shifts of Eu(II) about half as widely again as they are measured. For Eu(III) it has held only in oxides and a fluoride. Beside Cl and Br, r²SCAN left that ion partly divalent, and its shift 4 mm/s too low. We haven't compared this nucleus's calculated couplings with measured ones.", "Spin–orbit coupling is left out, which can move the gradients at and beside Eu. In our tests it moved some heavy elements' by next to nothing, and Bi's in Bi₂Se₃ by over half.", "The gradients are those of the magnetic state, whose order, uneven filling of the orbitals or slight distortion can give a site a gradient or an asymmetry that the structure's symmetry forbids.", "The remaining notes are on the crystal's structure and ground state.", "r²SCAN puts Eu's filled 4f levels too high, which narrows the gap of a compound of divalent Eu or closes it, and its volume can be 5% too small. It also binds trivalent Eu too weakly, by about 0.6 eV for each Eu atom beyond its usual error, in our test against measurement.", "Beside the open 4f shell of trivalent Ce, Eu or Yb, the gap in r²SCAN usually opens at the 4f levels, and was 4 to 8 times too narrow in our tests on five oxides.", "r²SCAN can choose the wrong magnetic order, or give one to a crystal that really has none."], "caution": "The crystal's structure or ground state is in some doubt; see the notes after the results.", "structure": {"cell": {"a": 6.309, "b": 6.467, "c": 6.926, "alpha": 75.81, "beta": 76.96, "gamma": 70.75}, "sites": [["Eu", "2i", 0.2285, 0.2211, 0.3782], ["Mo", "2i", 0.3692, 0.3586, 0.7641], ["O", "2i", 0.1134, 0.4937, 0.662], ["O", "2i", 0.3137, 0.2834, 0.0263], ["O", "2i", 0.4516, 0.4695, 0.3013], ["O", "2i", 0.4856, 0.1186, 0.6466], ["Cl", "2i", 0.0004, 0.9763, 0.2673]], "relaxed_in": "r²SCAN", "starting_structure": "a calculated one from the Materials Project"}, "values": {"sites": {"Eu": {"isomer_shift_mm_per_s": 0.3, "quadrupole_coupling_mm_per_s": null}}}, "ground_state": {"method": "r²SCAN", "program": "dft", "energy_above_hull_meV_per_atom": 0, "magnetic_order": "ferromagnetic", "kind_of_order_is_decided_in_this_method": false}, "notes_on_the_results": {"notes": ["At Eu the calculation gives a quadrupole coupling eQVzz of −9.02 mm/s, from Vzz = −7.18 towards a neighbouring O and η = 0.92, with Vzz in 10²¹ V/m².", "No quadrupole coupling is given as a value, since the f shell isn't half full, and this calculation can't be relied on for which of its orbitals are filled.", "No hyperfine field is given, since in our tests at Eu and Gd its contact part was 3 to 8 times the whole measured field.", "The remaining notes are on the crystal's structure and ground state.", "The crystal's relaxation began in space group C2/m with 14 atoms in the primitive cell, and didn't keep that symmetry.", "Its Eu has a moment of about 6 μB, which marks it as trivalent, or nearly so. The real trivalent ion has no moment in its ground state, since its orbital moment, which is left out here, cancels its spin. r²SCAN also puts its one empty majority-spin 4f level at or just above the Fermi level, which closes any real gap or makes it far too narrow.", "The magnetic order is undecided, since the lowest states are too close to rank with confidence.", "The gap depends on the order: in r²SCAN and on the same k-points, another state, with opposed spins and no net moment, has a gap that is 0.07 eV wider."]}, "run_times": {"this_property": ["r²SCAN single point with electric field gradients (28 atoms, 80 k-points, spin-polarised): 2.8 min on 16 vCPUs (Intel Xeon)."]}}